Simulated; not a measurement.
{"formula": "Ni2SiO4", "space_group": "Fd-3m", "property": "barrier to an ion's migration", "of": {"ion": "Ni", "charge": 2, "mechanism": "vacancy", "path": "the easiest"}, "method": {"name": "r²SCAN+U (U = 2.4 eV on Ni) in a supercell, on paths from nudged elastic bands in the learned potential PET-OMat", "program": "The DFT code, with UPET 0.3.1 and ASE 3.30 for the paths", "known_error": "For doubly charged ions in magnets we have compared only two barriers with measurements, and r²SCAN+U was within the measured range for Co in CoO, and 0.4 eV above it for Ni in NiO, where half of that came from a saddle that ended in a higher electronic state."}, "notes": ["The barrier is the least energy, above the lowest form of one isolated vacancy, at which the hops that were found join into an endless path. The energy to make the vacancy, its binding to other defects, and zero-point motion are left out.", "The potential's own figures and the size corrections come from structures that the learned potential PET-OMat relaxed and DFT didn't. The potential was trained on PBE, and has no notion of charge.", "Each energy has its own size correction, for the strain between the defect and its periodic copies, which the potential finds in a cell of 224 atoms. By a sum over point charges, the charge's interaction with its copies makes the barrier too high by about 0.7 eV divided by the static permittivity, which wasn't calculated.", "The search follows a limited number of forms and hops, and can miss a lower path.", "Fixed settings of the search for hops, unless a run says otherwise: BFGS relaxes the defect's forms to 0.015 eV/Å or for 150 steps, whichever comes first. Each hop is first relaxed halfway along, in up to 5 of the roomiest ways past the atoms in between. Only hops that may bear on a barrier, and a few more, get a band, by one of those ways. Another way gets one only if its middle lies below that band's top, so a lower way can be missed. A band starts with 5 to 9 images between its ends, and has springs of 1 eV/Å² and the improved tangent. FIRE moves it to 0.3 eV/Å or for 25 steps, and then, with its top image climbing and looser limits for the others, to 0.04 eV/Å or for 80 steps. A band that passes a resting place is split there. A top image that hasn't settled is then moved on its own, by BFGS. A hop is given up if its ends relax to other places, if over 0.12 eV/Å is left on its top image, or if an atom jumps over 2.2 Å between images. In a larger cell BFGS relaxes each form and saddle to 0.01 eV/Å or for 110 steps, with a saddle kept from moving along its band. Any band still running 120 minutes into the search is stopped, and so is any relaxation at 180 minutes.", "Fixed settings of DFT's correction of a hop: it takes up to 10 quasi-Newton steps, which start from the potential's force constants and move no atom over 0.2 Å. They end once the next is predicted to change the energy by under 0.02 eV, or 0.06 after the last that is allowed, and that change is added. A saddle whose first forces reach 0.15 eV/Å (rms) is also tested by a step off it, if any step is left.", "The remaining notes are on the crystal's structure and ground state.", "The measured crystal that matches it was made under high pressure, and may be only metastable at normal pressure.", "In our tests on oxides of divalent Mn or Ni, the gap in r²SCAN with a U was mostly too narrow, by up to 1.8 eV.", "r²SCAN+U can choose the wrong magnetic order, or give one to a crystal that really has none."], "caution": "Some of these results are doubtful; see the notes after them.", "structure": {"origin_choice": 2, "cell": {"a": 8.057}, "sites": [["Ni", "16c", 0, 0, 0], ["Si", "8b", 0.375, 0.375, 0.375], ["O", "32e", 0.2563, 0.2563, 0.2563]], "relaxed_in": "r²SCAN+U (U = 2.4 eV on Ni)", "starting_structure": "a measured one from the Crystallography Open Database"}, "values": {"barrier_eV": 1.11, "path_crosses_the_crystal": "in all three directions", "hops_calculated_in_DFT": [{"between": "two Ni sites", "length_Å": 2.85, "direction": "along ⟨110⟩", "saddle_above_the_lowest_form_eV": 1.11}], "neighbours_of_the_moving_ion": {"at_the_limiting_saddle": "3 O at 1.85 to 1.95 Å", "nearest_other_atom_there": "O at 2.47 Å", "nearest_O_there_had_they_not_moved": "1.63 to 1.87 Å", "nearest_O_when_it_is_on_its_lattice_site": "6 at 2.07 Å"}, "size_correction_in_the_barrier_eV": -0.05, "by_the_learned_potential_alone": {"barrier_eV": 0.93, "energies_along_the_limiting_hop_without_size_correction_eV": [0.0, 0.16, 0.67, 0.97, 0.82, 0.97, 0.65, 0.17, 0.0], "limiting_hop_bows_by_Å": 0.5}}, "ground_state": {"method": "r²SCAN+U", "program": "dft", "energy_above_hull_meV_per_atom": 0, "magnetic_order": "antiferromagnetic"}, "notes_on_the_results": {"notes": ["The supercell has 56 atoms and repeats every 8.1 Å, with the crystal's lattice held. The vacancy is made by removing Ni²⁺, against a uniform background charge, so no polaron goes with it.", "In the potential, and before any correction for the cell's size, the limiting hop has a resting place on the way, 0.15 eV below the saddle.", "The supercell's net moment is 2.0 μB with the vacancy at rest, and 2.0 at the saddle, where the moving Ni has 1.6. Each was started from one pattern of spins, and other states of the spins or orbitals, which weren't searched, could shift the barrier. Hops that differ only in the spins of their two sites count as one, so another of them may be lower.", "On the potential's vacancy and saddle, r²SCAN+U found forces of 0.33 eV/Å (rms). Relaxing them in r²SCAN+U moved atoms by up to 0.05 Å. That took 1 step for the vacancy and 8 steps for the saddle.", "For such a defect a potential can be much farther from DFT than for a simple ion in a salt. To the potential this lattice is squeezed, with a mean pressure of 5.0 GPa, which can shift its own values. PET-OMat learned the oxides and fluorides of Ni with a Hubbard U. PET-OMat takes no spins as input, and learned mostly from parallel ones.", "In the supercell the potential has 0.97 eV for the saddle that limits its own easiest path, and on the same structures, with no atom moved, a second potential, MACE-MPA-0, has 1.20 eV."]}, "run_times": {"this_property": ["The learned potential PET-OMat, relaxations and nudged elastic bands for a vacancy's hops, then single points of the smaller cell in MACE-MPA-0 (55 atoms, at least 1 path, minima and saddles relaxed again with 223 atoms): 3.4 min on 16 vCPUs (AMD EPYC).", "The learned potential PET-OMat, finite-difference Hessian to precondition DFT's steps, 2 runs (55 atoms): 42 to 43 s each on 4 vCPUs (AMD EPYC).", "r²SCAN+U single point, 12 runs (55 atoms, 1 k-point, spin-polarised, charged cell): 21 to 62 s each on 4 vCPUs (AMD EPYC), summing to 7.1 min.", "Together these used 88 vCPU-minutes."]}}